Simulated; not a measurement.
{"formula": "Pd6PtBi2", "space_group": "C2/m", "property": "relaxed structure and formation energy", "method": {"name": "r²SCAN", "program": "dft", "known_error": "On compounds other than oxides and halides in our tests, it missed measured formation enthalpies by 0.06 eV per atom and volumes by 1.6% on average. Its competing phases and elements may have used any of our builds. Put on one zero, their energies agreed within 0.13 meV per atom in nine of ten, but about one magnetic run in fifty ended in another state."}, "notes": ["A learned potential took the relaxation's first steps, and DFT finished it. No distortion of lower symmetry was looked for, except any that an order of spins or orbitals brings, so the crystal may be unstable against one.", "The values with spin–orbit coupling rest on a further run, with no atom moved. All the others leave it out. In our tests on four compounds of Pb, formation energies lay 0.12 eV per atom below measured enthalpies on average without the coupling, and 0.03 below with it.", "The hull is built from a list of measured and predicted phases of these elements, in the same method. Most of those were relaxed by a learned potential and then loosely by DFT, which in a few left the potential's cell as it was.", "In our tests the cohesive energies of 22 transition metals missed by 0.4 eV per atom on average, and a compound carries its elements' errors in proportion.", "Without spin–orbit coupling, which lowers free atoms of Tl, Pb, Bi and Po, the cohesive energy is too high.", "The states at the Fermi level are averaged over about 0.1 eV.", "A label such as Pd1 counts that element's sites, in the structure's order.", "The formation energy is relative to fcc Pd (ferromagnetic in r²SCAN, unlike the real metal; the moments lower that metal by about 10 meV per Pd atom), fcc Pt and rhombohedral Bi.", "Our list of phases has no other structure of this formula, so none was compared."], "structure": {"cell": {"a": 8.866, "b": 4.196, "c": 8.581, "beta": 105.67}, "sites": [["Pd", "4i", -0.0001, 0, 0.3358], ["Pd", "4i", 0.3329, 0, 0.1083], ["Pd", "4i", 0.3395, 0, 0.4486], ["Pt", "2a", 0, 0, 0], ["Bi", "4i", 0.3297, 0, 0.7699]], "relaxed_in": "r²SCAN", "before_relaxation": {"source": "a calculated one from the Alexandria database", "space_group": "C2/m", "cell": {"a": 8.904, "b": 4.249, "c": 8.655, "beta": 104.87}, "sites": [["Pd", "4i", 0.0006, 0, 0.3356], ["Pd", "4i", 0.3335, 0, 0.1079], ["Pd", "4i", 0.3399, 0, 0.4485], ["Pt", "2a", 0, 0, 0], ["Bi", "4i", 0.3293, 0, 0.7698]]}}, "values": {"formation_energy_eV_per_atom": -0.181, "energy_above_hull_meV_per_atom": 32, "cohesive_energy_eV_per_atom": 4.05, "band_gap_eV": 0.0, "states_at_fermi_level_per_eV_per_atom": 0.55, "unenhanced_sommerfeld_coefficient_mJ_per_K2_per_mol_of_atoms": 1.29, "density_g_per_cm3": 13.52, "volume_Å3_per_atom": 17.08, "magnetic_order": "none", "formation_energy_with_spin_orbit_eV_per_atom": -0.117, "band_gap_with_spin_orbit_eV": 0.0, "states_at_fermi_level_with_spin_orbit_per_eV_per_atom": 0.6, "dimensions_of_bonding": 3, "is_polar": false, "nearest_neighbours_Å": {"Pd–Pd": 2.74, "Pd–Bi": 2.78, "Pd–Pt": 2.85}, "neighbours": {"Pd1": "3 Bi (1 at 2.82 and 2 at 2.87 Å), 8 Pd at 2.82 to 2.97 Å and 1 Pt at 2.88 Å [cuboctahedron]", "Pd2": "3 Pt (1 at 2.85 and 2 at 2.86 Å), 4 Bi (1 at 2.89 and 3 at 2.90 Å) and 5 Pd (1 at 2.90, 2 at 2.92 and 2 at 2.97 Å) [cuboctahedron]", "Pd3": "9 Pd at 2.74 to 2.91 Å and 3 Bi (1 at 2.78 and 2 at 2.94 Å) [cuboctahedron]", "Pt": "8 Pd (2 at 2.85, 4 at 2.86 and 2 at 2.88 Å) and 4 Bi at 3.00 Å [cuboctahedron]", "Bi": "10 Pd at 2.78 to 2.94 Å and 2 Pt at 3.00 Å [cuboctahedron]"}, "lowest_mixture_of_other_formulas": [{"formula": "Pd3Bi", "space_group": "Pmma", "share_of_atoms": 0.889, "formation_energy_eV_per_atom": -0.239, "structure_is_from": "the Materials Project"}, {"formula": "Pt", "share_of_atoms": 0.111}], "energy_above_that_mixture_meV_per_atom": 32}, "notes_on_the_results": {"notes": ["The relaxed crystal is itself among the listed phases, one from Alexandria.", "No lower state came from starting with parallel spins."]}, "run_times": {"relaxation_and_ground_state": ["The learned potential PET-MAD, first guess at the structure, which DFT may not use (9 atoms): 23 s on 4 vCPUs (AMD EPYC).", "r²SCAN single point, 4 runs (9 atoms): from 15 s (200 k-points, light settings) to 25 s (200 k-points, spin-polarised, light settings) on 4 vCPUs (AMD EPYC), summing to 76 s.", "r²SCAN single point (9 atoms, 576 k-points): 12 s on 16 vCPUs (AMD EPYC).", "r²SCAN relaxation (9 atoms, 240 k-points, 6 steps): 16 s on 16 vCPUs (AMD EPYC).", "r²SCAN single point with band energies (9 atoms, 300 k-points, bands at 432 k-points): 25 s on 16 vCPUs (AMD EPYC).", "r²SCAN single point with density of states (9 atoms, 144 k-points, 1,152-point k-mesh for the density of states): 17 s on 16 vCPUs (AMD EPYC).", "r²SCAN+SOC single point with density of states (9 atoms, 144 k-points, 1,152-point k-mesh for the density of states): 53 s on 16 vCPUs (AMD EPYC).", "Together these used 39 vCPU-minutes."]}}